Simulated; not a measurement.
{"step": "Ta(N(CH3)2)3* → Ta(N(CH3)2)2* + N(CH3)2*", "face": "Al₃Ta(110)", "about": "Part of a network of reactions for the thermal atomic layer deposition of Al3Ta on itself. The slab was cut from the crystal at rev-vdW-DF2's lattice (a = 3.846, c = 8.550 Å), and is 8.1 Å thick, with its lowest 57% of atoms held and Al outermost. In rev-vdW-DF2 it had the lowest surface energy of 23 endings of 9 low-index faces that aren't polar, each in its smallest cell, at chemical potentials midway between those of the film's equilibria with its two neighbouring solids. In rev-vdW-DF2's tests of this slab with Cl, CO and an adatom, a finer k-mesh than the energies' moved an energy of adsorption by up to 0.01 eV (0.7%), a wider cell (where the site was the same) by 0.01 eV (0.6%), and more held layers by 0.04 eV (2.3%), where the percentages are of those energies' mean size.", "method": "Plane-wave PAW DFT in our DFT code. rev-vdW-DF2 made the structures and vibrations, from starts that learned potentials proposed, and r²SCAN+rVV10, optB88-vdW and RPBE are single points on those structures. optB88-vdW is close kin to rev-vdW-DF2, so their agreement shows little, and RPBE has no dispersion, so it binds large fragments too weakly. A star marks what is adsorbed. Each fragment is alone in its cell on a clean face, where a film that grows is crowded and rough. Energies are electronic, with no zero-point energy unless they say so. The slab is Al88Ta24, with its lowest 64 atoms held, in a cell of 1.86 nm² by 27.5 Å, with a dipole correction. Its k-mesh is 2×2 shifted for structures and 3×3 shifted for energies, which are extrapolated from a Gaussian smearing of 0.2 eV. Each energy had a search for lower electronic states. rev-vdW-DF2's also tested for a magnet, and the other methods have spin only where it found one. Wavenumbers are with the slab held still, so by the reduced mass the stretch of a bond to one of its atoms is too low, by up to about half where that atom is much the lighter. Reactants and products are each at their lowest found, and apart, from runs that aren't among those timed here. Atoms count as bonded within 1.22 times the sum of their covalent radii plus 0.1 Å, and hollows of different stacking aren't told apart.", "search": "The learned potential PET-MAD began 18 scans and 40 guesses with the bonds half made, and refined the lowest, which it also tried at 24 other places. Another learned potential climbed from 32 copies of the lowest tops. DFT tried 3 of the lowest paths, and a lower one may exist. Moves between sites and conformers are taken to be faster than the step. One calculator jumped between all these structures, which is the likely cause of any warning on its trajectory's energy.", "known_errors": ["Against 15 barriers of small molecules on Ru, Rh, Ir and NiAl, derived from measurements (three are those of functionals that match molecular beams, one of them RPBE), the mean absolute error was 0.41 eV (46% of the mean size) in rev-vdW-DF2, 0.50 (55%) in r²SCAN+rVV10, 0.35 (39%) in optB88-vdW and 0.16 (18%) in RPBE. On average rev-vdW-DF2 put the 7 from the gas 0.56 eV (77%) too low, the 5 splittings on the surface 0.29 eV (31%) too low and the 3 recombinations 0.28 eV (22%) too high. In rev-vdW-DF2, 29 differences between them of over 0.2 eV (0.87 on average) were 58% off, and 86% had the right sign. So rev-vdW-DF2 missed our pass mark (0.2 eV and 25%, with differences under 50% off and 85% right in sign). RPBE met it. Trends between faces are barely tested. No measured case had a halogen, a precursor or a large ligand, or was on Mo or a silicide.", "In all 26 whole reactions that were checked against tabulated enthalpies (of metal halides, carbonyls and RuO₄), all four methods put the way from the gaseous precursor to the film too far uphill, by a mean 1.6 to 1.9 eV a molecule (47% to 57% of the mean size). Their spread doesn't show this error, and how it's shared among the steps is unknown.", "A random 162 steps were searched again on PET-MAD alone, about three times as hard and from another seed. In rev-vdW-DF2 its top was over 0.1 eV lower (about 14% of a typical barrier) in 24, and that much higher in 11. Only 10 of the lower ones were converged saddles that lead to the products, and those were at most 0.5 eV lower.", "As a test of the program alone, VASP made r²SCAN+rVV10 single points on the same structures for 1099 steps of smaller fragments without spin. Its barriers differed from our DFT code's by a mean 0.004 eV (0.6% of their mean size), and by at most 0.03."], "outcome": "The top is a saddle that was converged on DFT's forces, with a negative curvature along its mode. DFT relaxations from its two sides gave the structures before and after it. Those could stop at 0.05 eV/Å, so either may be a shelf and no true minimum.", "top_above_the_reactants_eV": {"rev-vdW-DF2": 1.01, "r²SCAN+rVV10": 1.11, "optB88-vdW": 1.01, "RPBE": 0.98, "range": "0.13 eV, 13% of their mean size (0.10 eV without RPBE)"}, "reaction_energy_eV": {"rev-vdW-DF2": -0.16, "r²SCAN+rVV10": -0.06, "optB88-vdW": -0.14, "RPBE": -0.28, "range": "0.22 eV, 138% of their mean size (0.10 eV without RPBE)", "signs": "agree"}, "rates": {"about": "By transition-state theory, at kT/h over the highest in free energy of the top and the two sides, with no tunnelling, diffusion or count of equivalent paths. Where two fragments meet, a constant is per site, and is to be multiplied by both coverages. The adsorbate's atoms vibrate harmonically on a rigid slab, with imaginary modes and those under 50 cm⁻¹ raised to that, which understates the entropy of what is loosely bound.", "°C": [200, 300, 400], "forward": {"rev-vdW-DF2_zero_point_change_to_the_top_eV": -0.04, "rev-vdW-DF2_prefactor_over_the_top_at_300_°C_per_s": "1.4e+13", "log10_rate_constant_per_s": {"rev-vdW-DF2": [2.8, 4.6, 5.9], "r²SCAN+rVV10": [1.7, 3.8, 5.2], "optB88-vdW": [2.8, 4.6, 5.9], "RPBE": [3.1, 4.9, 6.1], "range": [1.4, 1.1, 0.9], "range_without_RPBE": [1.1, 0.8, 0.7]}}, "backward": {"rev-vdW-DF2_zero_point_change_to_the_top_eV": -0.02, "rev-vdW-DF2_prefactor_over_the_top_at_300_°C_per_s": "2.8e+12", "log10_rate_constant_per_s": {"rev-vdW-DF2": [0.2, 2.3, 3.8], "r²SCAN+rVV10": [0.2, 2.4, 3.9], "optB88-vdW": [0.4, 2.5, 4.0], "RPBE": [-0.8, 1.5, 3.1], "range": [1.2, 1.0, 0.9], "range_without_RPBE": [0.2, 0.2, 0.2]}}}, "in_rev-vdW-DF2": {"apart": {"Ta(N(CH3)2)3*": "Ta to 4 Al and 1 Ta; N to 1 Al (×2)", "Ta(N(CH3)2)2*": "Ta to 4 Al and 1 Ta; N to 1 Al (×2)", "N(CH3)2*": "N to 2 Al"}, "along_the_path": {"before": {"eV_against_the_top_on_the_structures_mesh": -0.99, "parting_Ta1–N6_Å": 2.17, "bonded": "Ta to 4 Al and 1 Ta; N to 1 Al (×2)"}, "top": {"eV_against_the_top_on_the_structures_mesh": 0.0, "parting_Ta1–N6_Å": 2.78, "bonded": "Ta to 4 Al and 1 Ta; N to 2 Al; N to 1 Al"}, "after": {"eV_against_the_top_on_the_structures_mesh": -0.38, "parting_Ta1–N6_Å": 3.8, "bonded": "Ta to 4 Al and 1 Ta; N to 2 Al; N to 1 Al"}}, "at_the_top": {"bonds_to_the_slab_Å": {"Ta1–Ta(s)": [2.79], "Ta1–Al(s)": [2.82, 2.84, 2.92, 3.0], "N6–Al(s)": [2.03, 2.4], "N15–Al(s)": [2.01]}, "own_bonds_Å": {"C2–N6": 1.48, "N6–C7": 1.48, "Ta1–N15": 2.21, "C11–N15": 1.48, "N15–C16": 1.48, "Ta1–N24": 2.02, "C20–N24": 1.46, "N24–C25": 1.45}, "bader_charge_e": -1.16, "bader_charges_e": {"Ta1": 0.96, "C2": 0.28, "N6": -1.41, "C7": 0.29, "C11": 0.28, "N15": -1.34, "C16": 0.29, "C20": 0.32, "N24": -1.1, "C25": 0.34}, "work_function_eV": {"clean": 4.01, "with_it": 3.38}, "d_band_centre_of_the_bonded_atoms_when_clean_eV": 0.47, "largest_move_of_a_slab_atom_Å": 0.14, "wavenumbers_cm-1": "168i 51 66 79 87 98 112 118 133 153 169 177 184 207 222 225 232 246 248 256 263 284 292 309 322 359 440 461 470 512 870 878 911 1007 1010 1026 1052 1055 1066 1084 1087 1102 1103 1124 1132 1192 1193 1216 1374 1375 1382 1389 1397 1398 1406 1408 1411 1416 1422 1428 1429 1434 1435 1445 1452 1457 2846 2853 2860 2865 2883 2888 2890 2892 2905 2936 2945 2948 2965 2970 2985 2994 2998 3010", "structure_Å": "Ta1 0.00 0.00 1.50; C2 -2.61 1.48 2.46; H3 -2.24 2.27 1.80; H4 -3.59 1.82 2.86; H5 -1.93 1.39 3.33; N6 -2.77 0.21 1.74; C7 -3.40 -0.76 2.67; H8 -3.54 -1.73 2.18; H9 -4.40 -0.39 2.97; H10 -2.79 -0.90 3.57; C11 2.43 1.58 2.88; H12 1.88 2.47 2.53; H13 3.51 1.80 2.84; H14 2.16 1.41 3.94; N15 2.11 0.40 2.05; C16 2.81 -0.77 2.62; H17 2.47 -0.96 3.65; H18 3.90 -0.59 2.65; H19 2.62 -1.67 2.01; C20 -0.12 -0.31 4.40; H21 -1.04 -0.33 5.02; H22 0.71 -0.68 5.04; H23 0.09 0.75 4.17; N24 -0.27 -1.10 3.18; C25 -0.49 -2.49 3.51; H26 0.41 -2.95 3.98; H27 -1.33 -2.61 4.23; H28 -0.73 -3.07 2.61; Ta(s) 0.16 0.01 -1.28; Al(s) -0.08 -2.47 0.11; Al(s) 0.36 2.54 0.11; Al(s) 2.54 0.80 0.13; Al(s) -2.27 -0.80 0.04; Al(s) -4.34 0.85 0.05"}}, "notes": ["Whatever has over nine atoms other than H is in a wider cell than the rest. Each energy is taken against its own cell's clean slab."], "run_times": ["a search for a fragment's poses with the learned potential PET-MAD (140 atoms): 1,316 s on 16 vCPUs (AMD EPYC).", "a search for a step's saddles with the learned potential PET-MAD (140 atoms): 2,619 s on 16 vCPUs (Intel Xeon).", "rev-vdW-DF2 search for a saddle and its ends in our DFT code, with the learned potential PET-MAD choosing the steps, 2 runs (140 atoms): 947 to 2,993 s each on 16 vCPUs (Intel Xeon).", "rev-vdW-DF2 relaxation of a slab in our DFT code (112 atoms): 74 s on 16 vCPUs (AMD EPYC).", "rev-vdW-DF2 single point on a slab in our DFT code, with a search for lower electronic states, 2 runs (112 atoms): 42 to 577 s each on 16 vCPUs (AMD EPYC).", "r²SCAN+rVV10 single point on a slab in our DFT code, with a search for lower electronic states, 2 runs (112 to 140 atoms): 257 to 384 s each on 16 vCPUs (AMD EPYC).", "optB88-vdW single point on a slab in our DFT code, with a search for lower electronic states, 2 runs (112 to 140 atoms): 103 to 208 s each on 16 vCPUs (AMD EPYC, Intel Xeon).", "RPBE single point on a slab in our DFT code, with a search for lower electronic states, 2 runs (112 to 140 atoms): 89 to 104 s each on 16 vCPUs (AMD EPYC, Intel Xeon).", "searches for saddles and their ends with a learned potential, and not DFT (140 atoms): 42 s on one shared H100.", "a run of our DFT code that needed more memory (140 atoms): 273 s on 16 vCPUs (AMD EPYC).", "rev-vdW-DF2 single point on a slab in our DFT code, with a search for lower electronic states (140 atoms): 526 s on 32 vCPUs (Intel Xeon).", "rev-vdW-DF2 force constants of an adsorbate by finite differences in our DFT code, 5 runs (140 atoms): 952 to 3,139 s each on 16 vCPUs (AMD EPYC, Intel Xeon)."]}